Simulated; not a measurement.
{"formula": "CsMnRhCl6", "space_group": "P312", "property": "electric field gradients and quadrupole couplings", "method": {"name": "r²SCAN+U+rVV10 (U = 1.7 eV on Mn)", "program": "dft", "known_error": "In our tests on 74 crystals, none a known magnet or with a U, 83 quadrupole couplings lay typically 10% from the measured ones, but small ones can be far off, and in four salts with nearly degenerate d orbitals Fe's Mössbauer splittings were mostly 1.6 to 3 times too large."}, "notes": ["The gradients are for atoms at rest. Vzz is the tensor's principal value of largest size. A coupling is the size of eQVzz/h, for the isotope's tabulated quadrupole moment Q (Stone, IAEA, INDC(NDS)-0833, 2021).", "The gradients are those of the magnetic state, whose order, uneven filling of the orbitals or slight distortion can give a site a gradient or an asymmetry that the structure's symmetry forbids. Where it makes a site's atoms differ, the largest is given. An NQR line leaves out the hyperfine field of that order, which would split it.", "The remaining notes are on the crystal's structure and ground state.", "In our tests on five chlorides and bromides, the gap in r²SCAN with a U was up to 1.5 eV too narrow.", "r²SCAN+U+rVV10 can choose the wrong magnetic order, or give one to a crystal that really has none."], "caution": "The crystal's structure or ground state is in some doubt; see the notes after the results.", "structure": {"cell": {"a": 6.302, "c": 7.81}, "sites": [["Cs", "1a", 0, 0, 0], ["Mn", "1d", "1/3", "2/3", 0.5], ["Rh", "1f", "2/3", "1/3", 0.5], ["Cl", "6l", 0.3716, 0.0219, 0.6749]], "relaxed_in": "r²SCAN+U+rVV10 (U = 1.7 eV on Mn)", "starting_structure": "a calculated one from the Alexandria database"}, "values": {"sites": {"Cs": {"Vzz_1e21_V_per_m2": -9.08, "asymmetry": 0.0, "isotope": "133Cs", "quadrupole_coupling_size_MHz": 0.753, "highest_NQR_line_MHz": 0.161}, "Mn": {"Vzz_1e21_V_per_m2": 1.11, "asymmetry": 0.0, "isotope": "55Mn", "quadrupole_coupling_size_MHz": 8.89, "highest_NQR_line_MHz": 2.67}, "Rh": {"Vzz_1e21_V_per_m2": 0.74, "asymmetry": 0.0}, "Cl": {"Vzz_1e21_V_per_m2": 16.9, "asymmetry": 0.57, "Vzz_axis": "towards a neighbouring Rh", "isotope": "35Cl", "quadrupole_coupling_size_MHz": 33.4, "highest_NQR_line_MHz": 17.6}}}, "ground_state": {"method": "r²SCAN+U+rVV10", "program": "dft", "energy_above_hull_meV_per_atom": 50, "magnetic_order": "ferromagnetic", "kind_of_order_is_decided_in_this_method": false}, "notes_on_the_results": {"notes": ["By Löwdin's projections, Cl's p orbital along the axis of Vzz holds 1.62 electrons, and the two across it 1.91 each on average. These counts move charge from anions to cations, so they compare only between sites with like neighbours, and to about 0.03 electron. In our tests such counts followed large changes of a gradient, but not always those of about 10%.", "The remaining notes are on the crystal's structure and ground state.", "The magnetic order is undecided, since the lowest states are too close to rank with confidence."]}, "run_times": {"this_property": ["r²SCAN+U+rVV10 single point with electric field gradients (9 atoms, 192 k-points, spin-polarised): 15 s on 16 vCPUs (AMD EPYC).", "r²SCAN+U+rVV10 single point (9 atoms, 192 k-points, spin-polarised): 38 s on 16 vCPUs (Intel Xeon).", "Together these used 14 vCPU-minutes."]}}